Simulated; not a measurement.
{"formula": "BiScIrO6", "space_group": "P-31c", "property": "lattice thermal conductivity", "of": {"temperature_K": 600}, "method": {"name": "the phonons' Boltzmann equation with three-phonon, four-phonon and isotope scattering but none by electrons or spins, and wave-like tunnelling between branches, on forces from r²SCAN", "program": "The DFT code, phono3py 4.13 and FourPhonon 1.3, with our own scripts for the force constants", "known_error": "In our test of r²SCAN near 300 K on 7 crystals with such strongly damped phonons, it was typically a factor of 1.4 from the measured value, and mostly too low. None of those was a metal or a magnet, or held hydrogen."}, "notes": ["The crystal is taken as perfectly ordered, and any mixing of its elements on one kind of site, as in a solid solution, would usually lower the conductivity, and greatly if their masses differ widely.", "The conductivity is a mean over directions, for the perfect lattice as it is at 0 K, whether or not that survives to this temperature.", "The force constants were fitted to the forces in 40 randomly displaced supercells, without the long-range forces of Born charges, which need a gap.", "In r²SCAN the crystal has no gap, or one of under 0.1 eV. Heat that electrons carry, which is most of a good metal's, is left out, and so is their scattering of phonons. In our test, InAs, InSb and black phosphorus, whose calculated gaps are under 0.1 eV, came within 13% of their measured conductivities. Cu, TiC and θ-TaN came within 15% of the lattice's part in published calculations that have that scattering, but W was 4 times as high. Al was about 2 to 3.5 times as high as published even without it. TiN, HfN, TaC and NbC, which were checked for their high values, were 4 to 9 times as high as published lattice parts.", "The strongest bonds set the cubic forces' share, which says little of a loosely held atom.", "The carriers' medians are weighted by the heat that each mode carries, and that of the free path needn't be the product of the other two. These medians follow whichever modes still carry the heat, so more scattering can raise them.", "Branches are counted from the lowest at each wavevector.", "The phonons' mesh has 405 wavevectors, and a listed mode's share of the heat is that of all its equivalent wavevectors together. The modes nearest Γ also stand for the longer waves that the mesh misses, so their shares, and those of the lowest frequencies, depend on the mesh. The four-phonon rates are sampled at random, so the lifetime and share of a mode that is scattered mostly that way can be far off.", "Tunnelling between branches is in the conductivity, and is left out of the shares of the heat and of the medians.", "The heat capacity and the diffusivity too are the vibrations' alone.", "The supercells' electrons are smeared by 0.2 eV, which weakens any anomaly that comes from the Fermi surface.", "Wavevectors q are in the reciprocal axes of the conventional cell.", "The vibrations are calculated without spin–orbit coupling, which can shift them with such heavy atoms.", "The remaining notes are on the crystal's structure and ground state.", "The magnetic orders were compared without spin–orbit coupling, which is strong on Ir, and can change which is lowest.", "r²SCAN can choose the wrong magnetic order, or give one to a crystal that really has none."], "caution": "Some of these results are doubtful; see the notes after them.", "values": {"conductivity_W_per_m_K": 1.4, "conductivity_by_axis_W_per_m_K": {"a": 1.4, "b": 1.4, "c": 1.3}, "isotopically_pure_conductivity_W_per_m_K": 1.4, "conductivity_in_100_nm_grains_W_per_m_K": 1.3, "conductivity_by_axis_within_one_100_nm_grain_W_per_m_K": {"a": 1.4, "b": 1.4, "c": 1.3}, "frequency_below_which_heat_is_carried_in_100_nm_grains_cm-1": {"50%": 59, "90%": 434}, "percent_of_heat_by_the_lowest_three_branches_in_100_nm_grains": 53, "lattice_thermal_diffusivity_mm2_per_s": 0.48, "isochoric_heat_capacity_MJ_per_m3_K": 2.96, "heat_carriers": {"median_free_path_nm": 4.1, "median_speed_km_per_s": 2.0, "median_lifetime_ps": 2.2, "percent_of_heat_capacity_that_carries_half_the_heat": 1.3}, "frequency_below_which_heat_is_carried_cm-1": {"50%": 52, "90%": 423}, "percent_of_heat_by_frequency_cm-1": {"0 to 100": 71, "100 to 200": 8, "200 to 300": 9, "300 to 400": 1, "400 to 500": 5, "500 to 600": 4, "over 600": 2}, "percent_of_heat_by_branch": {"1": 24, "2": 17, "3": 16, "4": 5, "5": 4, "6": 2, "7 to 54": 33}, "modes_that_carry_the_most_heat": [{"branch": 1, "at": "q = (1/9, 0, 1/5)", "equivalent_wavevectors": 12, "frequency_cm-1": 25, "speed_km_per_s": 2.3, "lifetime_ps": 15, "percent_of_heat": 6.7}, {"branch": 3, "at": "q = (1/9, 0, 0)", "equivalent_wavevectors": 6, "frequency_cm-1": 42, "speed_km_per_s": 4.7, "lifetime_ps": 5.0, "percent_of_heat": 5.9}, {"branch": 2, "at": "q = (1/9, 0, 1/5)", "equivalent_wavevectors": 12, "frequency_cm-1": 30, "speed_km_per_s": 2.7, "lifetime_ps": 6.6, "percent_of_heat": 4.2}, {"branch": 3, "at": "q = (1/9, 0, 1/5)", "equivalent_wavevectors": 12, "frequency_cm-1": 50, "speed_km_per_s": 4.0, "lifetime_ps": 2.8, "percent_of_heat": 3.8}, {"branch": 1, "at": "q = (1/9, 0, 0)", "equivalent_wavevectors": 6, "frequency_cm-1": 20, "speed_km_per_s": 2.3, "lifetime_ps": 14, "percent_of_heat": 3.7}, {"branch": 1, "at": "q = (1/9, 0, 2/5)", "equivalent_wavevectors": 12, "frequency_cm-1": 35, "speed_km_per_s": 2.1, "lifetime_ps": 9.4, "percent_of_heat": 3.0}, {"branch": 2, "at": "q = (1/9, 0, 0)", "equivalent_wavevectors": 6, "frequency_cm-1": 25, "speed_km_per_s": 2.9, "lifetime_ps": 5.7, "percent_of_heat": 2.5}, {"branch": 3, "at": "q = (0, 0, 1/5)", "equivalent_wavevectors": 2, "frequency_cm-1": 27, "speed_km_per_s": 3.9, "lifetime_ps": 8.2, "percent_of_heat": 2.0}], "heat_capacity_weighted_anharmonic_linewidth_percent_of_frequency": 5.5, "cubic_forces_at_classical_thermal_displacements_percent_of_harmonic": 23, "four_phonon_percent_of_heat_carrying_phonons_scattering": 19, "tunnelling_percent_of_conductivity": 35}, "structure": {"cell": {"a": 5.291, "c": 9.725}, "sites": [["Bi", "2b", 0, 0, 0], ["Sc", "2c", "1/3", "2/3", 0.25], ["Ir", "2d", "2/3", "1/3", 0.25], ["O", "12i", 0.0223, 0.3736, 0.6384]], "relaxed_in": "r²SCAN", "starting_structure": "a calculated one from the Alexandria database"}, "ground_state": {"method": "r²SCAN", "program": "dft", "energy_above_hull_meV_per_atom": 39, "magnetic_order": "antiferromagnetic"}, "notes_on_the_results": {"notes": ["The forces are those of the antiferromagnetic state that was calculated, at 0 K. Its spins then have less symmetry than the crystal, so the fit averages the force constants over their domains, and misses the harmonic forces by 2.5%. Heat that the spins carry is left out, and so is their scattering of phonons. That scattering would lower the lattice's part, above all where the spins are disordered.", "The conductivity would be 18% higher without four-phonon scattering, and unchanged in the relaxation-time approximation.", "Our own correction for the longest sound waves, which phono3py's mesh samples poorly, gives 8% of the conductivity.", "The grains' walls are taken to scatter every phonon. The conductivity in grains includes 0.49 W/(m K) of tunnelling, which was calculated again with the walls' scattering added to the modes' widths. The values by axis within one grain include tunnelling.", "Tunnelling isn't calculated again for the mean values without four-phonon scattering and with one isotope of each element, but is held at 0.49 W/(m K).", "By the fitted force constants, the lowest optical mode at Γ is 73 cm⁻¹, moving the atoms mostly perpendicular to c, with 99% of its kinetic energy on Bi; and the lowest mode of the waves that double the cell, at M, is 32 cm⁻¹, with 65% of its kinetic energy on Bi, 16% on Sc and 15% on O. Under 40 cm⁻¹ the fit can be off by tens of cm⁻¹, and can hide a weak instability. A mode can be low because its atoms are heavy, so these shares needn't show which atom is held most loosely.", "At 600 K its phonons are strongly damped. Heat then also shifts their frequencies, which is left out, and can change the value by a third or more.", "A separate calculation of its harmonic spectrum, by frozen waves, found no imaginary mode at its own wavevectors.", "The remaining notes are on the crystal's structure and ground state.", "Without a U, the gap in r²SCAN of a compound with moments on an open d shell can be several times too narrow."]}, "run_times": {"this_property": ["Drawing of randomly displaced supercells: 3 s on 4 vCPUs (AMD EPYC).", "r²SCAN single point, 42 runs (spin-polarised): from 1.8 min (108 atoms, 18 k-points) to 5.8 min (144 atoms, 18 k-points) on 16 vCPUs (AMD EPYC), summing to 2.6 h.", "r²SCAN single point, 2 runs (180 atoms, 32 k-points, spin-polarised): 6.0 to 6.5 min each on 32 vCPUs (AMD EPYC).", "phono3py and FourPhonon, phonon Boltzmann transport with three-phonon scattering and randomly sampled four-phonon processes, after a fit of force constants to given forces (18 atoms, 405 three-phonon q-points): 4.5 min on 16 vCPUs (AMD EPYC).", "Together these used 49 vCPU-hours."]}}